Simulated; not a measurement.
{"formula": "MgPtIn2", "space_group": "Cmcm", "property": "Bader charges", "method": {"name": "r²SCAN, with Bader's analysis of the density", "program": "our DFT code", "known_error": "In our tests on over 100 crystals, our DFT code's and VASP's mean charges of an element differed by 0.01 e in the median, and by about 0.3 e at most, in perchlorates, where our DFT code's match a calculation with all the electrons."}, "notes": ["A Bader charge is not an oxidation state: in a salt it's usually smaller, and in an alloy it also counts how the atoms share the space.", "Our own script averages the atoms' charges, and gives any maximum of the density on a bond between two like atoms of a non-metal or metalloid to those atoms.", "Electrons between the atoms, as in an electride, count as an atom's unless the density has a maximum there.", "The values leave out spin–orbit coupling."], "values": {"mean_charges_e": {"Mg": 1.57, "Pt": -1.95, "In": 0.19}, "mean_basin_volumes_Å3": {"Mg": 7.3, "Pt": 30.1, "In": 22.7}}, "structure": {"cell": {"a": 4.08, "b": 9.675, "c": 8.394}, "sites": [["Mg", "4c", 0, 0.0661, 0.25], ["Pt", "4c", 0, 0.7768, 0.25], ["In", "8f", 0, 0.3581, 0.0498]], "relaxed_in": "r²SCAN", "starting_structure": "a calculated one from the Alexandria database"}, "ground_state": {"method": "r²SCAN", "program": "our DFT code", "energy_above_hull_meV_per_atom": 14, "magnetic_order": "none"}, "run_times": {"this_property": ["Our DFT code, r²SCAN single point with Bader charges (8 atoms, 576 k-points): 25 s on 4 vCPUs (AMD EPYC)."]}}